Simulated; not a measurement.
{"film": "amorphous InGaZnO₄", "defect": "one added H", "method": "Plane-wave PAW DFT in VASP 6.6.1, with the potentials In_d, Ga_d_GW, Zn, O and H, at 450 eV, in a periodic amorphous cell of about 72 metal atoms, made self-consistent at the one k-point (¼, ¼, ¼). Each run begins with a rough one in PBEsol, which in a charged cell gives a BRMIX warning, as it starts from neutral atoms. Every run is a single point at a structure that r²SCAN relaxed in our DFT code, in a cell that a learned potential had quenched. A defect's structure is a minimum from a search about one site. It needn't be the lowest there, nor its charge the stable one. The cell has one defect for about 100 O, and a uniform background cancels any charge. Its O are matched to the perfect film's by the least movement, which also names any vacant site, and a distance from the defect is from the nearest of that site and its H. r²SCAN and LAK are meta-GGAs, and HSE06 is a screened hybrid. A shift is a core electron's binding energy, as XPS sees it, less its element's mean in the perfect cell. An initial-state shift has no hole, and is that of the depth of r²SCAN's 1s level, for the metals too. A shift with the hole comes from the cost in total energy of taking an electron from one atom's O 1s, In 3d, Ga 2p or Zn 2p shell and out of the cell, while the valence electrons relax, without spin, and the atoms and the other core electrons are held. That cost less the 1s level's depth is set against its mean over eight O, or two atoms of that metal, drawn at random from the perfect cell, and the difference is added to the initial-state shift. A defect's cell is aligned with the perfect one on the levels of the half of the atoms that lie furthest from the defect. The atoms described are any hydroxyl's O, the nearest metal to any H on metal and, where electrons are trapped, the nearby metal or pair of metals whose spheres gain most s electrons in r²SCAN. Beside an H, those must also match the metals that hold the electrons in our DFT code. If that leaves no O or no metal, the most changed one is added, which is that within 4 Å whose 1s level the defect moves most, up or down. In, Ga and Zn count as bonded to O within 2.65, 2.35 and 2.5 Å, and to H within 2.45, 2.2 and 2.25, and H to O within 1.3.", "film's_making": "The film is modelled by 8 cubic, periodic and stoichiometric cells of 168 atoms, with no surface and no hydrogen of their own. A learned potential cooled each from a melt, at 10 K/ps from 1,900 to 700 K, at no pressure. r²SCAN relaxed the cells to zero pressure, though a cube keeps a shear stress of about 1 GPa, and aged them: it put a vacancy (neutral, and +2) or a proton at each O, or a hydride beside each metal atom, relaxed, undid that and relaxed again, and kept any form that was over 0.04 eV lower with no O–O or metal–metal bond. A wider search can still find lower ones. A sputtered or ALD film isn't made so, and its structure may differ.", "known_errors": "An initial-state shift can have the wrong sign beside a defect: in our first 450 or so defects, r²SCAN's hole added 0.4 to 1.0 eV at a hydroxyl, and took 0.3 to 1.0 eV from a metal with trapped electrons, 0.2 ± 0.1 from a hydride's metal and 0.1 ± 0.2 from an O beside a vacancy. Beside a charged defect that was alone, with no free carriers, the shifts would be roughly 0.2 eV higher for each positive charge and lower for each negative one, which can be 100% of them, and that isn't added. The few drawn atoms leave the zero of the shifts with a hole unsure by about 0.04 eV, or 8% of a shift of 0.5 eV. In five defects' cells, a cutoff of 600 eV or four k-points moved r²SCAN's shifts by at most 0.01 eV, or 2% of their mean size. Between gases, such shifts were within about 5% of those of PySCF with all electrons, though each metal had only two or three gases. No larger cell was tried, and no second code has repeated a film.", "lab_check": "Against hydroxyls' measured O 1s shifts in eight crystalline hydroxides and oxyhydroxides, r²SCAN's were 14% (0.16 eV) off on average, mostly too small, which passes our bar of 25%. LAK's and HSE06's were 12% off. In amorphous InGaZnO₄, ZnGa₂O₄ and ZnAl₂O₄, seven separations of O 1s from a metal's line, less the same in that metal's own oxide, were 92% (0.23 eV) off in r²SCAN, which misses that bar, though the sources themselves scatter by 0.1 to 0.3 eV. The shifts of metal–metal bonds in GaSe and InSe had the right sign and were 33% too small, but are too few for a test. No shift at a vacancy or a hydride was checked.", "series": "XPS shifts: added H atoms in amorphous InGaZnO₄", "cell": {"name": "cell 4, site 162", "atoms_with_no_defect": "In24 Ga24 Zn24 O96", "side_Å": 12.96, "film's_density_g/cm³": 5.84}, "charge": "+1", "hydrogen_is": "a hydroxyl", "atoms_within_4_Å_of_the_defect_or_described_below,_by_their_numbers_in_this_cell,_xyz_in_Å": "H 168: 0.00 0.00 0.00; O 164: -0.31 0.92 0.12; O 112: 0.62 -1.08 -1.31; In 5: -0.85 0.15 -2.17; O 159: 2.15 0.02 0.95; Ga 39: 1.43 1.90 0.39; In 7: -0.85 0.66 2.28; Ga 27: 2.37 -0.54 -0.85; O 157: -0.46 -1.39 2.33; O 73: -2.57 -0.20 -1.07; Ga 26: 0.42 -2.78 -0.66; O 114: 2.33 1.26 -1.26; O 79: -1.33 -2.89 -0.01; O 158: 0.78 2.14 2.23; Ga 42: -2.91 1.40 -0.23; In 6: 1.65 -1.57 2.41; O 162: 1.83 -2.78 0.55; O 123: -2.69 1.35 1.59; O 138: 0.84 3.53 -0.35; O 126: 0.10 1.60 -3.30; Ga 41: -1.48 -2.96 1.94; O 77: -2.33 2.80 -1.27; In 4: -3.31 -2.15 -0.43", "atoms": [{"line": "O 1s of atom 164", "is": "a hydroxyl's O", "neighbours_(and_how_many_O_each_metal_has)": "Ga at 2.02 Å (6 O), In at 2.23 Å (5 O), In at 2.48 Å (5 O); H at 0.981 Å", "from_the_defect_Å": 0.98, "in_the_perfect_film": "Ga at 1.93 Å (6 O), In at 2.16 Å (5 O), In at 2.19 Å (5 O)", "moved_from_there_Å": 0.23, "initial-state_shift_in_r²SCAN_eV": 0.73, "of_which_the_change_from_the_perfect_film_eV": 1.38, "shift_with_the_hole_eV": {"r²SCAN": 1.3, "LAK": 1.44, "HSE06": 1.31}}, {"line": "In 3d of atom 5", "is": "the most changed metal within 4 Å", "neighbours": "O at 2.07, 2.07, 2.10, 2.12 and 2.48 Å; nearest metal In at 2.98 Å", "from_the_defect_Å": 2.34, "in_the_perfect_film": "O at 2.06, 2.10, 2.11, 2.19 and 2.21 Å; nearest metal Ga at 3.01 Å", "moved_from_there_Å": 0.28, "initial-state_shift_in_r²SCAN_eV": 0.27, "of_which_the_change_from_the_perfect_film_eV": 0.5, "shift_with_the_hole_eV": {"r²SCAN": 0.27, "LAK": 0.3, "HSE06": 0.29}}], "other_atoms_within_4_Å": {"columns": "the atom (and its neighbours), its distance from the defect in Å, its initial-state shift in r²SCAN, and the change in that from the perfect film, in eV", "rows": ["O 112 (InGa2) 1.80 0.16 0.36", "O 159 (InGa2Zn) 2.36 0.08 0.12", "Ga 39 (6 O) 2.42 -0.23 0.22", "In 7 (5 O) 2.52 0.41 0.21", "Ga 27 (4 O) 2.58 0.26 0.18", "O 157 (In2Ga) 2.75 0.03 0.09", "O 73 (In2Ga) 2.79 0.02 0.28", "Ga 26 (4 O) 2.88 -0.05 0.12", "O 114 (InGa2) 2.93 -0.06 0.04", "O 79 (InGa2Zn) 3.18 -0.07 -0.01", "O 158 (In2Ga2) 3.19 0.30 0.11", "Ga 42 (4 O) 3.24 -0.02 0.15", "In 6 (6 O) 3.32 0.10 0.06", "O 162 (InGaZn) 3.37 0.05 0.05", "O 123 (InGa2) 3.40 0.46 0.22", "O 138 (In2Ga) 3.65 -0.50 0.07", "O 126 (In3) 3.67 -0.27 0.15", "Ga 41 (5 O) 3.83 -0.08 0.01", "O 77 (In2Ga) 3.86 -0.03 0.12", "In 4 (6 O, was 5 O) 3.97 -0.06 0.03"]}, "initial-state_shifts_in_r²SCAN_of_the_cell's_95_O_other_than_a_hydroxyl's": {"mean_change_from_the_perfect_film_of_the_12_within_4_Å_eV": 0.13, "greatest_eV": {"here": 1.16, "at_the_same_sites_in_the_perfect_film": 1.13}, "number_over_+0.8_eV": {"here": 1, "at_the_same_sites_in_the_perfect_film": 1}}, "rough_addition_to_the_shifts_beside_the_defect_if_it_were_alone,_with_no_background_or_free_carriers,_as_a_point_charge_in_the_film's_calculated_static_permittivity_eV": 0.2, "mean_seconds_for_one_hole_on_16_vCPUs,_with_the_last_two_starting_from_r²SCAN's_orbitals": {"the start in PBEsol": 262, "r²SCAN": 342, "LAK": 416, "HSE06": 2168}, "run_times": ["r²SCAN ground state, with core levels and field gradients, in VASP, 2 runs (168 to 169 atoms): 470 to 1,881 s each on 16 vCPUs (Intel Xeon).", "single points with a core hole in r²SCAN, then LAK, then HSE06, in VASP, 2 runs (169 atoms): 2,864 to 3,513 s each on 16 vCPUs (Intel Xeon).", "LAK ground state, with core levels and field gradients, in VASP (169 atoms): 802 s on 16 vCPUs (AMD EPYC).", "HSE06 ground state, with core levels and field gradients, in VASP (169 atoms): 3,381 s on 16 vCPUs (Intel Xeon)."]}